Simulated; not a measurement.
{"formula": "SrRu2Sn2B", "space_group": "P4/mmm", "property": "plasma frequency and Fermi velocity", "method": {"name": "r²SCAN", "program": "The DFT code and BoltzTraP2 26.3.1", "known_error": "In our tests on 28 metals, its plasma frequencies missed the measured ones by 13% in the median and were mostly too high, most of all in the magnets Fe and FeSn, at 1.7 and 2.6 times the measured."}, "notes": ["BoltzTraP2 interpolated the bands from 2816 irreducible k-points. The sums over the Fermi surface are at 300 K, without spin–orbit coupling. The plasma frequency is Drude's, unscreened. All electrons are taken to have one mean free path λ, which isn't calculated. Correlations that make electrons heavier are left out."], "structure": {"cell": {"a": 4.276, "c": 6.271}, "sites": [["Sr", "1a", 0, 0, 0], ["Ru", "2e", 0, 0.5, 0.5], ["Sn", "2h", 0.5, 0.5, 0.2381], ["B", "1b", 0, 0, 0.5]], "relaxed_in": "r²SCAN", "starting_structure": "a calculated one from the Alexandria database"}, "values": {"plasma_frequency_eV": 3.13, "rms_fermi_velocity_1e5_m_per_s": 4.74, "resistivity_times_mean_free_path_1e-16_ohm_m2": 26.2, "lowest_plasma_frequency_eV": 2.94, "highest_plasma_frequency_eV": 3.49, "resistivity_times_mean_free_path_along_best_axis_1e-16_ohm_m2": 22.6, "resistivity_times_mean_free_path_along_worst_axis_1e-16_ohm_m2": 28.4}, "ground_state": {"method": "r²SCAN", "program": "dft", "energy_above_hull_meV_per_atom": 34, "magnetic_order": "none"}, "notes_on_the_results": {"notes": ["The plasma frequency is 2.94 eV in the ab plane and 3.49 along c, with a root mean square of 3.13. On their own k-mesh, these sums have 0.32 states per eV and atom at the Fermi level.", "The resistivity times λ is 28.4 × 10⁻¹⁶ Ω m² in the ab plane and 22.6 along c, with a harmonic mean of 26.2."]}, "run_times": {"this_property": ["r²SCAN single point with band energies, 2 runs (6 atoms, 392 k-points): 13 s (bands at 75 k-points) and 14 s (bands at 168 k-points) on 4 vCPUs (AMD EPYC).", "r²SCAN single point with band energies, 7 runs (6 atoms, 392 k-points): from 6 s (bands at 320 k-points) to 22 s (bands at 2,816 k-points) on 16 vCPUs (AMD EPYC), summing to 72 s.", "BoltzTraP2, band interpolation and Boltzmann transport, 5 runs (6 atoms, 2 bands): from 4 s (75 irreducible k-points) to 52 s (2,816 irreducible k-points) on 4 vCPUs (Intel Xeon), summing to 73 s.", "Together these used 26 vCPU-minutes."]}}